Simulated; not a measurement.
{"formula": "Cu2InGaO4", "space_group": "P-3m1", "property": "surface energy and band edges", "of": {"face": "(0 1 -1 1)", "termination": "half a plane of Ga, with O at 0.70 Å beneath it as cut"}, "method": {"name": "r²SCAN on a slab, with HSE06 for the band edges that are marked so", "program": "dft", "known_error": "In our tests on ten faces, ionisation energies were on average 0.4 eV off in HSE06 and 0.8 in r²SCAN, and up to 1.1 and 1.7 too low (MgO), and seven faces' affinities 0.3 and 0.4 eV off on average, and up to 0.9 and 1.2; the surface energy is untested."}, "notes": ["The band edges are the crystal's own, and leave out the face's states in the gap.", "The cut leaves half of one plane on each side, and a face that ends in a whole plane can have very different values.", "The cut breaks 8.1 Ga–O (2.04 Å) and 5.4 In–O (2.14 Å) bonds per nm², for the two new faces together.", "The slab is bare and stoichiometric. A learned potential (PET-OMat) chose its cut and starting positions, from which r²SCAN relaxed it, with its middle held. A reconstruction may have been missed.", "The remaining notes are on the crystal's structure and ground state.", "r²SCAN binds monovalent Cu in oxides too weakly against divalent Cu and the metal, by about 0.1 eV for each Cu atom in our test against measurement. So it makes Cu₂O unstable against CuO and Cu, though the real one is stable.", "r²SCAN puts Cu's and Ag's filled d levels too high, so such a compound's gap is typically 0.8 to 1.5 eV too narrow, and can close."], "caution": "Some of these results are doubtful; see the notes after them.", "structure": {"cell": {"a": 3.132, "c": 11.548}, "sites": [["Cu", "2d", "1/3", "2/3", 0.2584], ["In", "1a", 0, 0, 0], ["Ga", "1b", 0, 0, 0.5], ["O", "2d", "1/3", "2/3", 0.0992], ["O", "2d", "1/3", "2/3", 0.4177]], "relaxed_in": "r²SCAN", "starting_structure": "a calculated one from the Open Quantum Materials Database", "slab": {"atoms": 96, "thickness_A": 15.8, "surface_cell": {"a": 6.26, "b": 11.97, "gamma": 97.5}}}, "values": {"surface_energy_J_per_m2": 0.97, "ionisation_energy_eV": 4.38, "electron_affinity_eV": 3.58, "ionisation_energy_hse06_eV": 5.0, "electron_affinity_hse06_eV": 3.13, "gap_at_face_eV": 0.5, "empty_surface_states_below_conduction_bottom_eV": 0.3, "tensile_surface_stress_averaged_over_directions_N_per_m": 0.0, "outer_atoms_move_out_from_slab_middle_A": {"Ga": -0.95}}, "ground_state": {"method": "r²SCAN", "program": "dft", "energy_above_hull_meV_per_atom": 66, "magnetic_order": "none"}, "notes_on_the_results": {"notes": ["Relaxing moves Ga atoms by up to 1.0 Å, so the values are of a face that has rearranged, and may no longer end as it was cut."]}, "run_times": {"this_property": ["The learned potential PET-OMat, first guess at the structure, which DFT may not use (8 atoms): 7 s on 4 vCPUs (AMD EPYC).", "The learned potential PET-OMat, screening and relaxations of candidate slabs, 3 runs (at most 128 atoms): from 91 s (1 face) to 6.8 min (13 faces) on 16 vCPUs (AMD EPYC), summing to 10 min.", "r²SCAN relaxation in a fixed cell, 7 runs (cell with vacuum): from 26 s (32 atoms, 16 k-points, 4 steps) to 1.8 min (96 atoms, 24 k-points, 5 steps) on 16 vCPUs, summing to 7.3 min.", "r²SCAN single point, 10 runs: from 12 s (32 atoms, 27 k-points, cell with vacuum) to 3.3 min (96 atoms, 45 k-points, cell with vacuum) on 16 vCPUs, summing to 8.8 min.", "r²SCAN single point, 2 runs: 20 s (8 atoms, 351 k-points) and 51 s (32 atoms, 12 k-points, cell with vacuum) on 4 vCPUs (Intel Xeon).", "r²SCAN single point with band energies, 2 runs (cell with vacuum): 59 s (48 atoms, 27 k-points, bands at 23 k-points) and 2.9 min (96 atoms, 15 k-points, bands at 17 k-points) on 16 vCPUs (Intel Xeon).", "r²SCAN single point with band energies (8 atoms, 225 k-points, bands at 1 k-point): 6 s on 4 vCPUs (Intel Xeon).", "HSE06 single point with band energies (8 atoms, 225 k-points, bands at 3 k-points): 25 s on 16 vCPUs (AMD EPYC).", "HSE06 single point, 3 runs (cell with vacuum): from 68 s (32 atoms, 12 k-points) to 5.1 min (64 atoms, 8 k-points) on 16 vCPUs (AMD EPYC), summing to 8.7 min.", "Together these used 11 vCPU-hours.", "These runs were for 3 cuts of its faces together."]}}